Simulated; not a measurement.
{"formula": "Sr3(PO4)2", "space_group": "R-3m", "property": "point defect", "of": {"defect": "interstitial Li"}, "method": {"name": "r²SCAN supercell at one k-point, searched from several starting structures in PBEsol, corrected for its size, and set against HSE06's band edges", "program": "VASP 6.6.1, with our DFT code for the band edges and the permittivity, and pydefect 0.10.1 for the correction", "known_error": "This sort of defect wasn't checked systematically, but donors' levels deeper than 0.1 eV were 0.4 eV from measured ones on average, and anion vacancies' 0.6 eV; formation energies were 0.5 eV off for Schottky and Frenkel pairs, nearly all in halides, and a like calculation of neutral oxygen vacancies was 0.8 eV off."}, "notes": ["Charges from +1 to −1 were calculated, in a supercell of 78 atoms whose images lie 10.6 Å apart. There, at one mean-value k-point, away from Γ, VASP relaxed seven defect structures with PBEsol, and then, with r²SCAN, the best at each charge that the defect held. A relaxation stops, often at its first step in the second functional, once it is predicted to gain under 4 meV more in the first or 8 meV in the second, and that gain is counted. One that runs out of steps may have up to 50 meV left. The size correction (after Kumagai and Oba) uses a static permittivity of 8.3 to 19.8 by axis.", "Only its likeliest places were calculated, so a lower one may have been missed. Only the nearest neighbours are listed, so longer bonds may be left out. HSE06 often makes so wide a gap too narrow, by a few tenths of an eV or, in the widest, by over 2 eV, so levels may lie further from one edge or both than is given, and one just inside the true gap may be missed. The edges' error also passes into the formation energies of charged states, and of those with a shallow or localised carrier.", "The remaining notes are on the crystal's structure and ground state.", "The gap in r²SCAN is typically 20 to 30% too narrow, by our tests."], "caution": "Some of these results are doubtful; see the notes after them.", "structure": {"cell": {"a": 5.391, "c": 19.821}, "sites": [["Sr", "3a", 0, 0, 0], ["Sr", "6c", 0, 0, 0.2066], ["P", "6c", 0, 0, 0.4067], ["O", "6c", 0, 0, 0.3294], ["O", "18h", 0.156, 0.844, 0.5668]], "relaxed_in": "r²SCAN", "starting_structure": "a measured one from the Crystallography Open Database"}, "values": {"host_band_gap_eV": 7.44, "stable_charges": [1, 0], "further_charges_may_be_stable": true, "transition_levels": [{"charges": "+1/0", "above_valence_band_eV": null, "below_conduction_band_eV": null}], "formation_energy_with_fermi_level_at_valence_band_top_eV": {"+1": -2.45, "0": null}, "formation_energy_with_fermi_level_in_mid_gap_eV": 1.27, "growth_for_these_energies": {"favours_the_defect": "most", "chemical_potentials_from_elements_at_0_K_eV": {"Li": -0.89}, "in_equilibrium_with": ["solid SrO from the Materials Project", "solid Li₃PO₄ from the Materials Project", "solid LiSrP from the Materials Project"]}, "unpaired_electrons": {"+1": 0, "0": 1}}, "ground_state": {"method": "r²SCAN", "program": "our DFT code", "energy_above_hull_meV_per_atom": 0, "magnetic_order": "none"}, "notes_on_the_results": {"notes": ["Aligned by the mean electrostatic potential, HSE06's valence-band top lies 0.83 eV below r²SCAN's, and its conduction-band bottom 0.17 eV above r²SCAN's, whose gap is 6.44 eV with the supercell's settings. Unless it is said below, a deep level stays put while those edges move, so its depth changes by that edge's shift.", "It isn't known whether the defect can turn negative.", "At a charge of +1, it has 6 O at 1.95 to 2.06 Å and 2 P at 2.07 Å. At a charge of 0 the defect has the localised electron. 28% of its orbital is on one P, with 54% in all on two O nearby. The P's 4 bonds to O, of 1.49 to 1.56 Å, lengthen by between 0.06 and 0.20 Å. The P moves 0.27 Å relative to those neighbours.", "From its element at 0 K, whatever else that would form, it costs 0.88 eV less.", "The following capture's numbers are only for information, and aren't settled, since the energy of one of its two charges isn't. At a charge of 0 the defect can capture a hole from the valence-band top, which frees 5.41 eV. The atoms then move, by 4.4 amu^½ Å in mass-weighted distance, and give 3.44 eV to phonons, so the emission peaks at 1.97 eV. Of that relaxation, 0.46 eV is the correction for the cell's size, mostly for the ions' polarisation beyond it. The motion and its forces are only those within the cell. By the forces that set off that motion, the phonons' mean energy is 56 meV, and so the Huang–Rhys factor is 61. That makes the band 1.04 eV wide at half its height in the cold, and 1.16 eV at 300 K. The two states' parabolas cross 0.28 eV up, which is the classical barrier to capture without light. Any error in HSE06's gap passes into these energies.", "At a charge of 0 the electron is loosely trapped. In our tests such ones came out up to 1.1 eV deeper than in HSE06, so that charge's energy and levels aren't settled.", "These numbers aren't settled, and are only for information. With the Fermi level at the valence-band top, the formation energy came out at 2.96 eV at a charge of 0. A localised carrier's energy is from an orbital of the distorted cell without it, and moves with its band edge from r²SCAN to HSE06. Counted from the valence-band top, the runs put the level (+1/0) at 5.41 eV.", "O₂ is taken as no richer than at 1000 K and 1 bar, and all else is at 0 K. With the Fermi level less than 2.45 eV above the valence-band top its energy is below zero, so it would form until it had pushed the Fermi level back."]}, "run_times": {"this_property": ["Our DFT code, r²SCAN single point (13 atoms, 108 k-points): 6 s on 4 vCPUs (AMD EPYC).", "Our DFT code, HSE06 single point with band energies (13 atoms, 36 k-points, bands at 3 k-points): 30 s on 16 vCPUs (AMD EPYC).", "Our DFT code, r²SCAN single point with band energies (13 atoms, 128 k-points, bands at 4 k-points): 10 s on 4 vCPUs (AMD EPYC).", "Our DFT code, r²SCAN DFPT Γ-point phonons, permittivity and Born charges with their ground state (13 atoms, 108 k-points, further k-points of its own for the field's response): 18 s on 16 vCPUs (AMD EPYC).", "pydefect, finite-size charge corrections, 14 runs: 2 to 4 s each on 4 vCPUs (AMD EPYC), summing to 35 s.", "Its runs, timed or not, include those on the perfect crystal, and any on an element, but not those behind its hull of competing phases."]}}